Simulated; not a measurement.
{"formula": "Ba2Se3", "space_group": "I4_1md", "property": "refractive index and optical absorption", "method": {"name": "r²SCAN+rVV10 by independent particles, moved to HSE06's gap, without excitons, local fields, phonons or spin–orbit coupling", "program": "dft", "known_error": "In our tests on 54 crystals with direct gaps over 1.2 eV, it missed the refractive index measured below the gap by 3% on average, while Abbe numbers were about a quarter too high, and absorption near the edge was often only half the measured."}, "notes": ["Local fields, which are strong in a molecule or a molecular ion, would lower the index most along its bonds, and can halve the birefringence.", "The onsets share the error of HSE06's gap. In our tests on 150 semiconductors to which it gave 1 to 4 eV, HSE06 missed the measured gap by 0.3 eV on average, and was up to about 1 eV too narrow in ionic ones.", "Coordinates of k are in the reciprocal axes of the conventional cell."], "caution": "The crystal's structure or ground state is in some doubt; see the notes after the results.", "structure": {"cell": {"a": 6.135, "c": 16.841}, "sites": [["Ba", "4a", 0, 0, 0], ["Ba", "4a", 0, 0, 0.3967], ["Se", "4a", 0, 0, 0.1961], ["Se", "8b", 0, 0.3045, 0.8318]], "relaxed_in": "r²SCAN+rVV10", "starting_structure": "a calculated one from the Alexandria database"}, "values": {"refractive_index_at_long_wavelengths": 2.39, "electronic_permittivity": 5.71, "refractive_index_at_589_nm": 2.52, "refractive_index_at_589_nm_by_polarisation": {"across c": 2.57, "along c": 2.42}, "birefringence_at_long_wavelengths": 0.142, "birefringence_at_589_nm": 0.148, "abbe_number": null, "onset_of_direct_absorption_at_1_per_μm_eV": 1.56, "onset_above_band_gap_eV": 0.01, "onset_of_direct_absorption_at_10_per_μm_eV": 4.21, "direct_absorption_at_589_nm_per_μm": 4.0, "efficiency_of_an_ideal_solar_cell_0.5_μm_thick_by_direct_absorption_percent": 28.3}, "ground_state": {"method": "r²SCAN+rVV10", "program": "dft", "energy_above_hull_meV_per_atom": 48, "magnetic_order": "none"}, "notes_on_the_results": {"notes": ["Every transition is moved up by 0.61 eV, which makes the least direct gap 1.56 eV, as in HSE06. That is also its band gap, to within 0.02 eV.", "The transition across r²SCAN+rVV10's least direct gap, at a point near k = (0.5, 0, 0), is weak: its Kane energy 2|p|²/m is 0.15 eV, as a mean over polarisations (0.22 across c and 0.00 along c). No transition at that point up to 3.0 eV higher has a mean Kane energy of 1 eV.", "Some polarisation reaches 1 per μm at 1.56 eV, and at 1.84 eV all of them do, a spread of 0.28 eV. By axis, it is first reached at 1.56 eV across c and 1.84 eV along c. In between, the strongest absorption falls back to 1.9 per μm, at 1.83 eV.", "Up to 9 eV, the mean ε₂, smoothed by 0.1 eV, has peaks of 1.0 at 2.9 eV, 11 at 5.0 eV and 8.6 at 6.8 eV.", "Light of 589 nm lies above the direct gap, so the index there is the real part of a complex one, which we haven't tested and which can change fast with the wavelength. The mean index doesn't rise from 656 nm to 486, where it is 2.55 and 2.52, so it has no Abbe number.", "Sunlight (AM1.5G) offers 27.2 mA/cm² above the band gap of 1.55 eV, of which a film 500 nm thick on a mirror, with no reflection at its front, absorbs 24.6. With only the radiative loss of a perfect absorber with that gap, a film's efficiency would be 28.3%.", "The remaining notes are on the crystal's structure and ground state.", "At its size, the gap in r²SCAN+rVV10 is typically 20 to 40% too narrow, by our tests, and can be under half the real one."]}, "run_times": {"this_property": ["HSE06 single point with band energies (10 atoms, 75 k-points, bands at 7 k-points): 52 s on 16 vCPUs (AMD EPYC).", "r²SCAN+rVV10 single point with independent-particle optics (10 atoms, 75 k-points, 144 bands, k·p interpolation between the k-points): 58 s on 4 vCPUs (AMD EPYC).", "r²SCAN+rVV10 single point with independent-particle optics (10 atoms, 75 k-points, 1 k-point for the optics, 37 empty bands): 47 s on 4 vCPUs (AMD EPYC).", "Together these used 21 vCPU-minutes."]}}